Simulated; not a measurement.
{"reaction": "SnMe3(OEt) → SnMe3 + OEt", "what": "Loss of OEt from ethoxotrimethyltin as a radical, in the gas", "ligands": {"Me": "methyl", "OEt": "ethoxo"}, "about": "Each species is calculated as one uncharged molecule in vacuum, in its lowest form found, whatever its form in a real solid, liquid or vapour. Molecules are chosen to fill series, and some have never been made.", "series": ["Loss of OEt from MMe3(OEt) as a radical, in the gas", "Loss of X from SnMe3X as a radical, in the gas", "Loss of OEt from Sn(OEt)Z3 as a radical, in the gas"], "method": {"program": "The DFT code, in Gaussian basis sets, with all electrons and scalar relativity (X2C).", "structures": "Shapes, conformers and spins were searched with the learned potential OrbMol-v2. The lowest few of each spin were then relaxed in PBE0-D3(BJ), which also gave the harmonic vibrations. That used x2c-TZVPPall on C and H, and the energies' basis on other atoms.", "energies": "Single points on those structures, each with a search for lower electronic states, in x2c-TZVPPall (quadruple zeta from K on) with added diffuse functions, and with no counterpoise correction. Open shells are unrestricted, and so is a singlet where that lowers it. Each species has the spin that is lowest in ωB97M-V, which is the main method. ωB97M(2) is a double hybrid.", "CCSD(T)": "On restricted Hartree–Fock orbitals, in x2c-TZVPPall, plus MP2's change on going to x2c-QZVPPall with added diffuse functions. Hf to Hg instead have cc-pwCVTZ-PP and cc-pwCVQZ-PP, with core potentials. The valence is correlated, with any shells just under it, and the rest is frozen. It isn't extrapolated to a complete basis.", "thermal_terms": "An ideal gas at 1 bar, of rigid rotors with PBE0-D3(BJ)'s unscaled harmonic vibrations. The entropy of modes under about 100 cm⁻¹ is damped by Grimme's formula. Only one conformer counts, so entropies and free energies of floppy molecules are rough. All the methods share these terms, and the spin–orbit shift.", "charges_and_bond_orders": "Intrinsic charges and spin populations come from the DFT code's own form of intrinsic atomic orbitals, and bond orders are Wiberg–Mayer indices in similar orbitals.", "spin_orbit_coupling": "Its shift is that of self-consistent two-component PBE0, in a triple-zeta basis with spin–orbit core potentials on heavy atoms. A light degenerate radical has its first-order lowering instead, and a free F, Cl or Br atom has its hydride's shift plus that lowering (an atom's from the DFT code's built-in PBE atom)."}, "check_against_measurements": "This reaction counts as unchecked, as the check had too few cases like it. On 36 measured main-group bond enthalpies (nearly all to H, halogens or alkyls, and none of them to Ga or In), ωB97M-V is off by a mean of 10 kJ/mol (3.1%), and passes the marks that were set beforehand.", "check_of_the_search": "Of 139 random reactions that were searched again, with 2.5 times the effort and other random starts, 0 of 263 species and 2 of 32 saddles came out over 4 kJ/mol lower. The largest fall in a barrier was 41 kJ/mol (13%). The reaction enthalpies moved by a mean of 0.1 kJ/mol (0.04%). That leaves out 1 whose repeat hadn't ended.", "products_less_reactants": {"enthalpy_at_298_K_kJ_per_mol": {"ωB97M-V": 338.3, "PBE0-D3(BJ)": 321.8, "r²SCAN-D4": 317.1, "ωB97M(2)": 349.4, "CCSD(T)": 352.5}, "agreement": "The 5 values agree on its sign. They span 35 kJ/mol, or 10% of ωB97M-V's.", "its_parts_kJ_per_mol": {"ωB97M-V electronic energy": 353.8, "spin–orbit shift": -0.4, "PBE0-D3(BJ) zero-point energy": -16.3, "heating to 298 K": 1.3}, "PBE0-D3(BJ)_entropy_at_298_K_J_per_mol_K": 177, "ωB97M-V_Gibbs_energy_at_1_bar_kJ_per_mol": {"298 K": 286, "500 K": 247, "700 K": 208}, "D3(BJ)_dispersion's_part_of_PBE0's_value_kJ_per_mol": 9.6}, "the_broken_bond_in_PBE0-D3(BJ)": {"ligand": "OEt", "distances_Å": {"Sn–O": 1.985}, "bond_order": 0.69, "relaxed_force_constant_N_per_m": 294, "ligand's_intrinsic_charge_e": -0.52, "ligand's_Bader_charge_e": -0.68, "electronic_energy_to_part_the_unrelaxed_fragments_kJ_per_mol": 354, "their_relaxation_afterwards_kJ_per_mol": {"the rest": -8, "the ligand": -9}}, "ceilings_on_the_rate": {"method": "A rough ceiling, as no path was searched: the equilibrium constant, times the rate at which the two products would rejoin if every collision of hard spheres 5 Å across did so, and at most kT/h. A barrier to rejoining, a change of spin or the need to line up makes the real rate lower, perhaps by powers of ten. It's the forward rate alone, in the high-pressure limit, so a small molecule at a reactor's pressure can be far slower, and a surface far faster. The rates aren't checked against measurements, and an error of 10 kJ/mol changes one 8-fold at 300 °C. The methods share their entropies, whose error can be tenfold too, and isn't in the spread.", "200 °C": {"log10_of_the_rate_per_s": {"ωB97M-V": -18.0, "PBE0-D3(BJ)": -16.2, "r²SCAN-D4": -15.7, "ωB97M(2)": -19.2, "CCSD(T)": -19.6}, "spread_across_methods_in_powers_of_ten": 3.9, "in_ωB97M-V": {"set_by": "the products' parting", "ΔH_kJ_per_mol": 337, "log10_of_the_prefactor_of_exp(−ΔH/RT)_per_s": 19.2}}, "300 °C": {"log10_of_the_rate_per_s": {"ωB97M-V": -11.4, "PBE0-D3(BJ)": -9.9, "r²SCAN-D4": -9.5, "ωB97M(2)": -12.4, "CCSD(T)": -12.7}, "spread_across_methods_in_powers_of_ten": 3.2, "in_ωB97M-V": {"set_by": "the products' parting", "ΔH_kJ_per_mol": 337, "log10_of_the_prefactor_of_exp(−ΔH/RT)_per_s": 19.2}}, "400 °C": {"log10_of_the_rate_per_s": {"ωB97M-V": -6.8, "PBE0-D3(BJ)": -5.5, "r²SCAN-D4": -5.2, "ωB97M(2)": -7.7, "CCSD(T)": -7.9}, "spread_across_methods_in_powers_of_ten": 2.7, "in_ωB97M-V": {"set_by": "the products' parting", "ΔH_kJ_per_mol": 336, "log10_of_the_prefactor_of_exp(−ΔH/RT)_per_s": 19.2}}}, "species": [{"species": "SnMe3(OEt)", "name": "ethoxotrimethyltin", "formula": "C5H14OSn", "spin": "singlet", "starts_relaxed": {"by the learned potential": 32, "by DFT, until clearly higher": 3}, "in_PBE0-D3(BJ)": {"bonds_to_the_centre": [{"ligand": "Me", "count": 3, "distances_Å": {"Sn–C": 2.142}, "bond_order": 0.85, "relaxed_force_constant_N_per_m": 213, "ligand's_intrinsic_charge_e": -0.29}, {"ligand": "OEt", "count": 1, "distances_Å": {"Sn–O": 1.985}, "bond_order": 0.69, "relaxed_force_constant_N_per_m": 294, "ligand's_intrinsic_charge_e": -0.52}], "angles_degrees": {"C–Sn–C": [112, 114], "C–Sn–O": [102, 107]}, "centre's_charge_e": {"intrinsic": 1.38, "Bader": 1.81}, "dipole_moment_D": 1.96, "highest_filled_level_eV": -6.96, "orbital_gap_eV": 6.52, "zero_point_energy_kJ_per_mol": 465.6, "entropy_at_298_K_J_per_mol_K": 475, "strongest_harmonic_infrared_bands_[cm⁻¹,km/mol]": [[621, 57], [780, 178], [1106, 62], [1146, 160], [2950, 67]], "atoms_Å": "Sn 0.000 0.000 0.000; C -1.917 -0.956 0.014; H -1.916 -1.802 0.701; H -2.157 -1.313 -0.987; H -2.686 -0.251 0.331; C 0.444 0.943 1.871; H -0.379 1.593 2.168; H 1.350 1.540 1.775; H 0.595 0.194 2.649; C 1.576 -1.218 -0.761; H 1.748 -2.079 -0.115; H 1.312 -1.569 -1.758; H 2.491 -0.632 -0.824; C -0.908 3.444 -2.366; C -1.049 2.467 -1.221; O -0.096 1.447 -1.356; H -1.054 2.934 -3.319; H -1.643 4.249 -2.285; H 0.091 3.884 -2.366; H -0.926 3.005 -0.268; H -2.072 2.057 -1.219"}}, {"species": "SnMe3", "name": "trimethyltin", "formula": "C3H9Sn", "spin": "doublet", "⟨S²⟩_in_ωB97M-V": 0.752, "starts_relaxed": {"by the learned potential": 16, "by DFT, until clearly higher": 1}, "in_PBE0-D3(BJ)": {"bonds_to_the_centre": [{"ligand": "Me", "count": 3, "distances_Å": {"Sn–C": 2.164}, "bond_order": 0.91, "relaxed_force_constant_N_per_m": 194, "ligand's_intrinsic_charge_e": -0.28}], "angles_degrees": {"C–Sn–C": [108]}, "centre's_charge_e": {"intrinsic": 0.84, "Bader": 1.14}, "centre's_intrinsic_spin_population": 0.81, "dipole_moment_D": 0.38, "highest_filled_level_eV": -5.3, "orbital_gap_eV": 2.93, "zero_point_energy_kJ_per_mol": 280.2, "entropy_at_298_K_J_per_mol_K": 373, "strongest_harmonic_infrared_bands_[cm⁻¹,km/mol]": [[513, 70], [776, 134], [3052, 39], [3145, 23], [3166, 16]], "atoms_Å": "Sn 0.000 0.000 0.000; C 1.465 -0.328 1.559; H 2.473 -0.183 1.174; H 1.284 0.391 2.361; H 1.377 -1.337 1.961; C -1.965 -0.223 0.880; H -2.063 0.494 1.698; H -2.096 -1.230 1.273; H -2.740 -0.026 0.140; C 0.196 2.050 -0.667; H -0.552 2.279 -1.426; H 0.046 2.709 0.191; H 1.188 2.225 -1.080"}}, {"species": "OEt", "name": "ethoxyl radical", "formula": "C2H5O", "smiles": "CC[O]", "spin": "doublet", "⟨S²⟩_in_ωB97M-V": 0.754}], "run_times": ["search over shapes, conformers and spins, with the learned potential OrbMol-v2, 3 runs (8 to 21 atoms): 22 to 119 s each on 4 vCPUs (AMD EPYC).", "PBE0-D3(BJ) relaxations and vibrations, in the DFT code (21 atoms): 245 s on 8 vCPUs (AMD EPYC).", "single points in four functionals, with PBE0's charges and bond orders, in the DFT code (21 atoms): 113 s on 8 vCPUs (AMD EPYC).", "PBE0-D3(BJ) relaxations and vibrations, in the DFT code, 2 runs (8 to 13 atoms): 45 to 248 s each on 4 vCPUs (AMD EPYC).", "single points in four functionals, with PBE0's charges and bond orders, in the DFT code, 2 runs (8 to 13 atoms): 31 to 102 s each on 4 vCPUs (AMD EPYC).", "PBE0 single points without and with spin–orbit coupling, in the DFT code (21 atoms): 14 s on 8 vCPUs (AMD EPYC).", "CCSD(T) in a triple-zeta basis, and MP2 in a quadruple-zeta one, in the DFT code (21 atoms): 280 s on 32 vCPUs (Intel Xeon).", "PBE0 single points without and with spin–orbit coupling, in the DFT code, 2 runs (8 to 13 atoms): 19 to 35 s each on 4 vCPUs (AMD EPYC).", "CCSD(T) in a triple-zeta basis, and MP2 in a quadruple-zeta one, in the DFT code (13 atoms): 183 s on 16 vCPUs (AMD EPYC).", "CCSD(T) in a triple-zeta basis, and MP2 in a quadruple-zeta one, in the DFT code (8 atoms): 27 s on 8 vCPUs (AMD EPYC).", "PBE0-D3(BJ) single points of the two unrelaxed fragments, in the DFT code (8 atoms): 14 s on 4 vCPUs (AMD EPYC)."]}